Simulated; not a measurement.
{"formula": "SrMg11Cu", "space_group": "C2/m", "property": "orbital make-up of the electronic states", "method": {"name": "r²SCAN, with Löwdin's projections of the states", "program": "our DFT code", "known_error": "In our tests on 61 crystals, our DFT code and VASP agreed within 0.05 eV on a centre and 1 point on a share nine times in ten, but another choice of orbitals often changes a share by 10 to 60% of itself, and typically moves a centre by 0.1 eV, or by 0.3 for an early metal's d and 0.7 for a metal's p."}, "notes": ["Our DFT code projects the states on free atoms' orbitals, made orthogonal by Löwdin's method, and our own script averages over energy, so counts and shares are approximate.", "A shell's centre is the mean energy of the middle 80% of its filled states, over all its element's atoms, and its marks are the means around their 10% and 90% points. Its count includes its share of the bonds, so a formally empty shell has one too.", "Energies are from the Fermi level, and states are counted down to −12 eV. A shell may have gaps between its marks, so its centre is a mean and needn't be a level. Weight in a distant band can pull a mark far out, and the centre too.", "Densities of states are of both spins, and are converged to about 5%, except beside narrow peaks and in dips. Those at the Fermi level are averaged over about 0.1 eV, so beside a steep edge they take in its tail.", "The empty d shell of Sr is projected on for the shares, and not for the counts.", "The d shell of Sr is wide enough to take in part of the neighbours' states, so its weight at the Fermi level can be too high."], "caution": "Some of these results are doubtful; see the notes after them.", "structure": {"cell": {"a": 5.731, "b": 14.566, "c": 7.746, "beta": 109.87}, "sites": [["Sr", "2a", 0, 0, 0], ["Mg", "2c", 0, 0, 0.5], ["Mg", "4e", 0.25, 0.25, 0], ["Mg", "8j", 0.0976, 0.3946, 0.2281], ["Mg", "8j", 0.1798, 0.1732, 0.3604], ["Cu", "2d", 0, 0.5, 0.5]], "relaxed_in": "r²SCAN", "starting_structure": "a calculated one from the Alexandria database"}, "values": {"filled_shells": {"Cu 3d": {"electrons_per_atom": 9.9, "centre_eV": -2.91, "lower_mark_eV": -3.2, "upper_mark_eV": -2.4}}, "states_at_the_fermi_level_per_eV_per_atom": 0.48, "mean_states_per_eV_per_atom_in_ranges_from_the_fermi_level": {"−1.5 to 0 eV": 0.44, "−0.3 to 0 eV": 0.52, "0 to 0.3 eV": 0.36, "0 to 1.5 eV": 0.36}, "shares_at_the_fermi_level_percent": {"Sr 4d": 23, "Cu 3d": 1, "the rest": 76}, "states_at_the_fermi_level_per_eV_per_atom_of_its_element": {"Sr 4d": 1.41, "Cu 3d": 0.063}}, "ground_state": {"method": "r²SCAN", "program": "our DFT code", "energy_above_hull_meV_per_atom": 30, "magnetic_order": "none"}, "notes_on_the_results": {"notes": ["Within 1.5 eV of the Fermi level the density of states, per eV and atom and averaged over about 0.1 eV, is highest (0.53) at −0.20 eV. Within 1.5 eV of the Fermi level it is lowest (0.30) at +0.75 eV.", "The rest of the states lies in shells that aren't named, such as most elements' outer s, or in no orbital, as between the atoms. At the Fermi level it is so large that the named shells are a poor description. Most metals' empty p shells aren't projected on, so their neighbours' counts and shares take in part of that weight."]}, "run_times": {"this_property": ["Our DFT code, r²SCAN single point with density of states, 2 runs (13 atoms, 245 k-points, 1,521-point k-mesh for the density of states): 58 to 59 s each on 16 vCPUs (AMD EPYC).", "Of these, the runs added for the analysis of the shells (methods run: r²SCAN) used 15 vCPU-minutes.", "Of these, the runs added for the analysis of the Fermi level (methods run: r²SCAN) used 16 vCPU-minutes.", "A calculation may also rest on runs that weren't added for it."]}}